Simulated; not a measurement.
{"formula": "Ag4SiS4", "space_group": "C2", "property": "Pockels effect", "method": {"name": "r²SCAN perturbation theory for χ⁽²⁾, the Raman tensors, the Born charges and the vibrations at Γ, in a clamped cell at 0 K and at low optical frequency", "program": "The DFT code, with our own scripts for combining those by Veithen, Gonze and Ghosez's formula", "known_error": "In our tests of χ⁽²⁾, from which the electrons' part follows, on CdTe, ZnGeP₂, GaAs and ZnO, whose gaps in r²SCAN are under 1.5 eV, the largest entries were 1.2, 1.2, 1.35 and 3.2 times those measured with infrared light (ZnO's by Zu et al., arXiv:2304.14532), and a smaller entry was far rougher."}, "notes": ["The electrons' response keeps r²SCAN's own gap, which is about 0.8 eV on its k-mesh, though a mesh can miss the band edges. The electrons' part of r doesn't rest on the vibrations, and is given for its own best directions.", "Here x lies along a, and z is normal to a and b.", "The remaining notes are on the crystal's structure and ground state.", "r²SCAN puts Cu's and Ag's filled d levels too high, so such a compound's gap is typically 0.6 to 1.1 eV too narrow, and can close."], "values": {"largest_r_pm_per_V": null, "largest_n3r_pm_per_V": null, "largest_n3r_over_the_permittivity_along_the_field_pm_per_V": null, "largest_electrons_part_pm_per_V": 5.62, "refractive_indices_for_light_polarised": {"at θ = 75° from z and φ = 0° from x": 2.514, "at θ = 15° from z and φ = 180° from x": 2.778, "along b": 2.833}}, "structure": {"cell": {"a": 11.273, "b": 6.358, "c": 6.04, "beta": 121.05}, "sites": [["Ag", "2a", 0, 0, 0], ["Ag", "2b", 0, 0.4068, 0.5], ["Ag", "4c", 0.1456, 0.0233, 0.6143], ["Si", "2a", 0, 0.5085, 0], ["S", "4c", 0.1264, 0.6902, 0.3415], ["S", "4c", 0.1464, 0.3121, 0.9682]], "relaxed_in": "r²SCAN", "starting_structure": "a calculated one from the Alexandria database"}, "ground_state": {"method": "r²SCAN", "program": "dft", "energy_above_hull_meV_per_atom": 87, "magnetic_order": "none"}, "notes_on_the_results": {"notes": ["No r is given. A vibration at Γ is imaginary, at 49i cm⁻¹, so in r²SCAN the crystal would distort, unless zero-point motion or heat holds it. The ions' response is given only at a minimum. That vibration's kinetic energy is 92% Ag. Moving the atoms along the vibration at 49i cm⁻¹ would lower the space group to P1."]}, "run_times": {"this_property": ["r²SCAN DFPT Raman tensors and χ⁽²⁾ with their ground state (9 atoms, 4×4×4 k-mesh, 8×8×8 k-mesh for the density and further k-points of its own for the field's response): 9.8 min on 16 vCPUs (Intel Xeon).", "r²SCAN DFPT Γ-point phonons, permittivity and Born charges with their ground state (9 atoms, 5×5×5 k-mesh, further k-points of its own for the field's response): 2.7 min on 16 vCPUs (Intel Xeon).", "Together these used 3.3 vCPU-hours."]}}